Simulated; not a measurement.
{"formula": "Sr2Ca(BO3)2", "space_group": "C2/m", "property": "relaxed structure and formation energy", "method": {"name": "r²SCAN", "program": "dft", "known_error": "On oxides and halides in our tests, it missed measured formation enthalpies by 0.07 eV per atom and volumes by 1% on average. Its competing phases and elements may have used any of our builds. Put on one zero, their energies agreed within 0.13 meV per atom in nine of ten, but about one magnetic run in fifty ended in another state."}, "notes": ["A learned potential took the relaxation's first steps, and DFT finished it. No distortion of lower symmetry was looked for, except any that an order of spins or orbitals brings, so the crystal may be unstable against one.", "The hull is built from a list of measured and predicted phases of these elements, in the same method. Most of those were relaxed by a learned potential and then loosely by DFT, which in a few left the potential's cell as it was.", "A label such as O1 counts that element's sites, in the structure's order.", "The formation energy is relative to fcc Sr (ferromagnetic in r²SCAN, unlike the real metal; the moments lower that metal by about 8 meV per Sr atom), fcc Ca, α-rhombohedral B and O₂ molecules.", "Our list of phases has no other structure of this formula, so none was compared.", "The gap in r²SCAN is typically 20 to 30% too narrow, by our tests."], "structure": {"cell": {"a": 9.281, "b": 5.287, "c": 6.437, "beta": 119.08}, "sites": [["Sr", "4i", 0.2048, 0, 0.6831], ["Ca", "2a", 0, 0, 0], ["B", "4i", 0.4513, 0, 0.2524], ["O", "4i", 0.2827, 0, 0.1508], ["O", "8j", 0.0387, 0.2752, 0.2984]], "relaxed_in": "r²SCAN", "before_relaxation": {"source": "a calculated one, made by putting other elements into a structure from the Materials Project or the Crystallography Open Database and relaxing it with the learned potential PET-OMat", "space_group": "C2/m", "cell": {"a": 9.355, "b": 5.336, "c": 6.54, "beta": 119.26}, "sites": [["Sr", "4i", 0.2047, 0, 0.6848], ["Ca", "2a", 0, 0, 0], ["B", "4i", 0.4522, 0, 0.2512], ["O", "4i", 0.2833, 0, 0.1478], ["O", "8j", 0.0401, 0.2754, 0.298]]}}, "values": {"formation_energy_eV_per_atom": -3.11, "energy_above_hull_meV_per_atom": 4, "cohesive_energy_eV_per_atom": 6.3, "band_gap_eV": 4.59, "gap_is_direct": true, "least_direct_gap_eV": 4.59, "density_g_per_cm3": 4.01, "volume_Å3_per_atom": 12.54, "magnetic_order": "none", "dimensions_of_bonding": 3, "is_polar": false, "nearest_neighbours_Å": {"B–O": 1.37, "Ca–O": 2.29, "Sr–O": 2.61}, "neighbours": {"Sr": "9 O at 2.61 to 2.83 Å", "Ca": "6 O (4 at 2.29 and 2 at 2.31 Å) [CaO₆ octahedron, angles 79 to 101°]", "B": "3 O (1 at 1.37 and 2 at 1.39 Å)", "O1": "1 B at 1.37 Å, 1 Ca at 2.31 Å and 3 Sr (1 at 2.73 and 2 at 2.83 Å)", "O2": "1 B at 1.39 Å, 1 Ca at 2.29 Å and 3 Sr (1 at 2.61, 1 at 2.63 and 1 at 2.74 Å)"}, "shortest_distances_of_other_pairs_Å": {"Sr–B": 3.01, "Sr–Sr": 3.36, "Sr–Ca": 3.4}, "lowest_mixture_of_other_formulas": [{"formula": "Sr3(BO3)2", "space_group": "R-3c", "share_of_atoms": 0.667, "formation_energy_eV_per_atom": -3.097, "structure_is_from": "the Materials Project"}, {"formula": "Ca3(BO3)2", "space_group": "R-3c", "share_of_atoms": 0.333, "formation_energy_eV_per_atom": -3.146, "structure_is_from": "the Materials Project"}], "energy_above_that_mixture_meV_per_atom": 4}, "notes_on_the_results": {"notes": ["Through its 9 O, Sr shares faces with 1 Sr and 1 Ca, edges with 4 Sr, 3 Ca and 3 B, and corners with 6 Sr and 3 B. Through its 6 O, Ca shares faces with 2 Sr, edges with 6 Sr, and corners with 6 B. Through its 3 O, B shares edges with 3 Sr, and corners with 3 Sr and 3 Ca.", "The relaxed crystal is itself among the listed phases, one from OQMD.", "No moments survive from a start with parallel spins.", "The band gap is direct, at Γ. The valence bands are as high at a point near k = (0.06, 0, −0.21), to within 0.01 eV. Here k is in the reciprocal axes of the conventional cell."]}, "run_times": {"relaxation_and_ground_state": ["The learned potential PET-MAD, first guess at the structure, which DFT may not use (11 atoms): 9 s on 4 vCPUs (AMD EPYC).", "r²SCAN single point, 2 runs (11 atoms): 11 s (72 k-points, spin-polarised) and 13 s (288 k-points) on 4 vCPUs (AMD EPYC).", "r²SCAN relaxation (11 atoms, 72 k-points, 6 steps): 12 s on 4 vCPUs (AMD EPYC).", "r²SCAN single point with band energies, 3 runs (11 atoms, 72 k-points): from 7 s (bands at 22 k-points) to 14 s (bands at 132 k-points) on 4 vCPUs (AMD EPYC), summing to 29 s.", "Together these used 4.9 vCPU-minutes."]}}